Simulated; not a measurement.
{"fragment": "SiH2OC(CH3)(CHC(CH3)(O))", "formula": "SiC5H9O2", "face": "Ir(211)", "about": "Part of a network of reactions for the thermal atomic layer deposition of Ir on itself. The slab was cut from the crystal at rev-vdW-DF2's lattice (a = 3.859 Å), and is 8.5 Å thick, with its lowest 50% of atoms held. It has (111) terraces three atoms wide, between (100) steps. In rev-vdW-DF2's tests of this slab with Cl, CO and an adatom, a finer k-mesh than the energies' moved an energy of adsorption by up to 0.008 eV (0.4%), a wider cell (where the site was the same) by 0.009 eV (0.5%), and more held layers by 0.02 eV (1.2%), where the percentages are of those energies' mean size.", "method": "Plane-wave PAW DFT. rev-vdW-DF2 made the structures and vibrations, from starts that learned potentials proposed, and r²SCAN+rVV10, optB88-vdW and RPBE are single points on those structures. optB88-vdW is close kin to rev-vdW-DF2, so their agreement shows little, and RPBE has no dispersion, so it binds large fragments too weakly. A star marks what is adsorbed. Each fragment is alone in its cell on a clean face, where a film that grows is crowded and rough. Energies are electronic, with no zero-point energy unless they say so. The slab is Ir72, with its lowest 36 atoms held, in a cell of 1.09 nm² by 27.5 Å, with a dipole correction. Its k-mesh is 2×2 shifted for structures and 3×3 shifted for energies, which are extrapolated from a Gaussian smearing of 0.2 eV. Each energy had a search for lower electronic states. rev-vdW-DF2's also tested for a magnet, and the other methods have spin only where it found one. Free molecules and solids were relaxed in rev-vdW-DF2 too, in cells and meshes of their own, and each method has one cutoff for them and the slab. Atoms count as bonded within 1.22 times the sum of their covalent radii plus 0.1 Å, and hollows of different stacking aren't told apart. Wavenumbers are with the slab held still, so by the reduced mass the stretch of a bond to one of its atoms is too low, by up to about half where that atom is much the lighter.", "search": "The learned potential PET-MAD relaxed 112 starts, which were made by docking it at random sites. It then tried 96 changes to the lowest. Another learned potential relaxed 144 more starts. DFT relaxed 7 of the proposed structures. Its state came from none of those searches' starts, but from a second search or a saddle's descent.", "known_errors": ["Against 9 binding energies of H, O and small molecules on Ru, Rh and Ir, derived from measurements, the mean absolute error was 0.33 eV (29% of the mean size) in rev-vdW-DF2, 0.49 (43%) in r²SCAN+rVV10, 0.33 (29%) in optB88-vdW and 0.29 (25%) in RPBE. In rev-vdW-DF2, all of them were too strong. RPBE's error is mostly that of NH₃ and two alkanes, which it binds too weakly or not at all. In rev-vdW-DF2, 7 differences between them of over 0.2 eV (0.61 on average) were 25% off, and 100% had the right sign. So rev-vdW-DF2 missed our pass mark (0.2 eV and 25%, with differences under 50% off and 85% right in sign). Trends between faces are barely tested. No measured case had a halogen, a precursor or a large ligand, or was on Mo or a compound.", "A random 75 early fragments were searched again, about three times as hard and from another seed. In rev-vdW-DF2 that found a state over 0.1 eV lower (3% of a mean formation energy) in 6 of them, by at most 0.8 eV. The larger ones among them had had about 50 to 65 starts on PET-MAD, where later ones have 112."], "first_starts_that_became_something_else_on_PET-MAD": {"SiHOC(CH3)(CHC(CH3)(O))* + H*": 55, "SiOC(CH3)(CHC(CH3)(O))* + 2 H*": 20, "cyclo[C(CH3)CHC(CH3)OSiHO]* + H*": 9, "acac* + SiH* + H*": 5, "others": 7}, "formation_energy_eV": {"reaction": "5 CH4(g) + 2 H2O(g) + SiH4(g) → SiH2OC(CH3)(CHC(CH3)(O))* + 9.5 H2(g)", "rev-vdW-DF2": 1.43, "r²SCAN+rVV10": 1.59, "optB88-vdW": 1.32, "RPBE": 4.13, "range": "2.81 eV, 133% of their mean size (0.27 eV without RPBE)", "signs": "agree"}, "in_rev-vdW-DF2": {"bonded": "O to 1 Ir; C to 1 Ir (×2); Si to 1 Ir", "bonds_to_the_slab_Å": {"O6–Ir(s)": [2.08], "C7–Ir(s)": [2.16], "C9–Ir(s)": [2.21], "Si15–Ir(s)": [2.34]}, "own_bonds_Å": {"C1–C5": 1.5, "C5–O6": 1.27, "C5–C7": 1.45, "C7–C9": 1.48, "C9–C10": 1.51, "C9–O14": 1.36, "O14–Si15": 1.71, "Si15–H16": 1.49, "Si15–H17": 1.51}, "bader_charge_e": 0.34, "bader_charges_e": {"C1": 0.01, "C5": 0.81, "O6": -1.07, "C7": -0.13, "C9": 0.53, "C10": 0.03, "O14": -1.32, "Si15": 2.51}, "work_function_eV": {"clean": 5.53, "with_it": 4.62}, "d_band_centre_of_the_bonded_atoms_when_clean_eV": -1.9, "largest_move_of_a_slab_atom_Å": 0.13, "wavenumbers_cm-1": "30 56 89 98 115 131 186 193 219 243 269 304 324 355 409 448 464 486 565 619 692 706 750 819 889 907 940 964 993 997 1004 1150 1210 1228 1329 1344 1353 1396 1402 1415 1418 1488 2053 2143 2918 2930 2973 2999 3037 3050 3062", "poses_and_their_eV_above_it_on_the_structures_mesh": [["O to 1 Ir; C to 1 Ir (×2); Si to 1 Ir", 0.0], ["O to 1 Ir; C to 1 Ir (×2); Si to 1 Ir", 0.14], ["O to 1 Ir; C to 1 Ir (×2); Si to 1 Ir", 0.19], ["C to 1 Ir (×3); O to 1 Ir; Si to 1 Ir", 0.32], ["C to 1 Ir (×2); O to 1 Ir; Si to 2 Ir", 0.35], ["C to 1 Ir (×3); O to 1 Ir; Si to 2 Ir", 0.39]], "structure_Å": "C1 0.00 0.00 3.73; H2 -0.93 -0.46 3.36; H3 0.68 -0.80 4.04; H4 -0.27 0.64 4.59; C5 0.60 0.80 2.62; O6 1.63 0.32 2.06; C7 -0.05 2.03 2.22; H8 -1.03 2.18 2.69; C9 0.73 3.27 1.99; C10 2.21 3.36 2.24; H11 2.76 2.47 1.95; H12 2.61 4.22 1.69; H13 2.36 3.56 3.32; O14 0.15 4.46 2.32; Si15 -1.47 4.92 2.05; H16 -1.41 6.39 2.30; H17 -2.27 4.29 3.17; Ir(s) 2.08 0.58 0.05; Ir(s) -0.01 2.41 0.09; Ir(s) -2.21 4.06 0.01"}, "doubts": ["Some of these results are doubtful; see the notes after them."], "notes_on_the_results": {"doubts": ["It has a pose 0.67 eV lower in rev-vdW-DF2 that counts as broken, though its Si–H distance is only 2.13 Å, so its energy depends on where a bond is taken to end.", "In DFT 1 of its 7 starts didn't stay whole, and the lowest of those became SiHOC(CH3)(CHC(CH3)(O))* + H*, so this minimum may be a high and short-lived one, whose energy is no guide to how strongly the face binds it."]}, "run_times": ["a search for a fragment's poses with the learned potential PET-MAD (89 atoms): 1,437 s on 16 vCPUs (Intel Xeon).", "relaxations with a learned potential, and not DFT (89 atoms): 40 s on one shared H100.", "rev-vdW-DF2 relaxation of a slab, 8 runs (72 to 89 atoms): 37 to 583 s each on 16 vCPUs (AMD EPYC, Intel Xeon).", "rev-vdW-DF2 single point on a slab, with a search for lower electronic states, 3 runs (72 to 89 atoms): 43 to 551 s each on 16 vCPUs (AMD EPYC, Intel Xeon).", "r²SCAN+rVV10 single point on a slab, with a search for lower electronic states, 2 runs (72 to 89 atoms): 196 to 302 s each on 16 vCPUs (AMD EPYC).", "optB88-vdW single point on a slab, with a search for lower electronic states, 2 runs (72 to 89 atoms): 68 to 76 s each on 16 vCPUs (AMD EPYC).", "RPBE single point on a slab, with a search for lower electronic states, 2 runs (72 to 89 atoms): 53 to 153 s each on 16 vCPUs (AMD EPYC, Intel Xeon).", "rev-vdW-DF2 force constants of an adsorbate by finite differences in the DFT code, 3 runs (89 atoms): 741 to 2,061 s each on 16 vCPUs (AMD EPYC, Intel Xeon)."]}